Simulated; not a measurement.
{"formula": "NbVCo3", "space_group": "P-1", "property": "magnetic ground state among collinear orders", "method": {"name": "r²SCAN", "program": "dft", "known_error": "On metals of V to Ni other than oxides and halides in our tests, it told rightly whether a magnet has a net moment or is an antiferromagnet in 82 of 96, made strong magnets' net moments 14% too large on average, and gave moments to 13 of 22 that have no magnetic order. Its competing phases and elements may have used any of our builds. Put on one zero, their energies agreed within 0.13 meV per atom in nine of ten, but about one magnetic run in fifty ended in another state."}, "notes": ["The moments are spins alone, and a site's is that within a sphere whose radius is about 0.4 of its atom's shortest bond.", "A label such as Co1 counts that element's sites, in the structure's order.", "r²SCAN puts the magnetic metals Cr, Fe and Co too low in energy beside many of their compounds, so one that has been made can seem unstable, most of all where that element is among its competing phases.", "Plain r²SCAN's moments in the antiferromagnetic metals that we tested were about right where the measured ones are large, but 1 to 2 μB too high where those are about 2 μB or less. Plain r²SCAN also gives moments, small or large, to many metals that have no magnetic order."], "caution": "Some of these results are doubtful; see the notes after them.", "structure": {"cell": {"a": 4.677, "b": 4.813, "c": 6.08, "alpha": 77.35, "beta": 70.5, "gamma": 89.27}, "sites": [["Nb", "2i", 0.423, 0.2136, 0.1607], ["V", "2i", 0.3524, 0.3224, 0.6736], ["Co", "1a", 0, 0, 0], ["Co", "1c", 0, 0.5, 0], ["Co", "2i", 0.1907, 0.8746, 0.6063], ["Co", "2i", 0.1535, 0.648, 0.3089]], "relaxed_in": "r²SCAN", "starting_structure": "a calculated one from the Alexandria database"}, "values": {"magnetic_order": "antiferromagnetic", "kind_of_order_is_decided_in_this_method": true, "net_moment_μB_per_formula_unit": 0.0, "site_moments_μB": {"Nb": [0.06, -0.06], "V": [0.39, -0.39], "Co1": [1.25, -1.25], "Co2": [1.36, -1.36], "Co3": [1.45, -1.45], "Co4": [1.51, -1.51]}, "list_of_orders": [{"order": "the ground state's order (spins opposed in half of the Co4–V pairs at 2.34 Å, none of the Co3–Co4 pairs at 2.39 Å, none of the Co1–Co2 pairs at 2.41 Å and none of the Co2–Co4 pairs at 2.44 Å)", "energy_meV_per_magnetic_atom": -33}, {"order": "spins opposed in all of the Co4–V pairs at 2.34 Å, none of the Co3–Co4 pairs at 2.39 Å, all of the Co1–Co2 pairs at 2.41 Å and none of the Co2–Co4 pairs at 2.44 Å", "energy_meV_per_magnetic_atom": 0}, {"order": "spins opposed in half of the Co4–V pairs at 2.34 Å, all of the Co3–Co4 pairs at 2.39 Å, none of the Co1–Co2 pairs at 2.41 Å and none of the Co2–Co4 pairs at 2.44 Å (0.2 μB on V and 0.8 to 1.3 μB on Co)", "energy_meV_per_magnetic_atom": 8.9}]}, "ground_state": {"method": "r²SCAN", "program": "dft", "energy_above_hull_meV_per_atom": 82}, "notes_on_the_results": {"notes": ["By their coarse meshes of k-points, the list's energies can be several meV off.", "Spins are parallel out to 2.86 Å, and opposed in all of the Co3–Co3 pairs at 2.90 Å and in none of the Co3–Co4 pairs at 3.80 Å.", "This is the lowest state found from 43 collinear starts. The list's distances and energies, per Co, are from rougher runs with fewer k-points, on the structure relaxed from parallel spins. With the two compared states relaxed and with the full k-points, this state lies 37 meV per Co below the state that parallel spins led to. Some spins of a parallel start turned over by themselves, so there is no relaxed parallel state to compare with. The list leaves out further states, from +9.7 up."]}}